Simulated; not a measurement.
{"step": "N(CH3)2* + NH3* → HN(CH3)2* + NH2*", "face": "Mo(111)", "about": "Part of a network of reactions for the thermal atomic layer deposition of Mo on itself. The slab was cut from the crystal at rev-vdW-DF2's lattice (a = 3.149 Å), and is 9.7 Å thick, with its lowest 50% of atoms held. In rev-vdW-DF2 its surface energy is 8% above that of the lowest face that was tried, (110). In rev-vdW-DF2's tests of this slab with Cl, CO and an adatom, a finer k-mesh than the energies' moved an energy of adsorption by up to 0.03 eV (1.5%), a wider cell (where the site was the same) by 0.010 eV (0.6%), and more held layers by 0.06 eV (3.7%), where the percentages are of those energies' mean size.", "method": "Plane-wave PAW DFT in our DFT code. rev-vdW-DF2 made the structures and vibrations, from starts that learned potentials proposed, and r²SCAN+rVV10, optB88-vdW and RPBE are single points on those structures. optB88-vdW is close kin to rev-vdW-DF2, so their agreement shows little, and RPBE has no dispersion, so it binds large fragments too weakly. A star marks what is adsorbed. Each fragment is alone in its cell on a clean face, where a film that grows is crowded and rough. Energies are electronic, with no zero-point energy unless they say so. The slab is Mo84, with its lowest 42 atoms held, in a cell of 1.20 nm² by 27.5 Å, with a dipole correction. Its k-mesh is 2×2 shifted for structures and 3×3 shifted for energies, which are extrapolated from a Gaussian smearing of 0.2 eV. Each energy had a search for lower electronic states. rev-vdW-DF2's also tested for a magnet, and the other methods have spin only where it found one. Wavenumbers are with the slab held still, so by the reduced mass the stretch of a bond to one of its atoms is too low, by up to about half where that atom is much the lighter. Reactants and products are each at their lowest found, and apart, from runs that aren't among those timed here. Atoms count as bonded within 1.22 times the sum of their covalent radii plus 0.1 Å, and hollows of different stacking aren't told apart.", "search": "The learned potential PET-MAD began 18 scans and 40 guesses with the bonds half made, and refined the lowest, which it also tried at 24 other places. Another learned potential climbed from 32 copies of the lowest tops. DFT tried 3 of the lowest paths, and a lower one may exist. Moves between sites and conformers are taken to be faster than the step. One calculator jumped between all these structures, which is the likely cause of any warning on its trajectory's energy.", "known_errors": ["Against 15 barriers of small molecules on Ru, Rh, Ir and NiAl, derived from measurements (three are those of functionals that match molecular beams, one of them RPBE), the mean absolute error was 0.41 eV (46% of the mean size) in rev-vdW-DF2, 0.50 (55%) in r²SCAN+rVV10, 0.35 (39%) in optB88-vdW and 0.16 (18%) in RPBE. On average rev-vdW-DF2 put the 7 from the gas 0.56 eV (77%) too low, the 5 splittings on the surface 0.29 eV (31%) too low and the 3 recombinations 0.28 eV (22%) too high. In rev-vdW-DF2, 29 differences between them of over 0.2 eV (0.87 on average) were 58% off, and 86% had the right sign. So rev-vdW-DF2 missed our pass mark (0.2 eV and 25%, with differences under 50% off and 85% right in sign). RPBE met it. Trends between faces are barely tested. No measured case had a halogen, a precursor or a large ligand, or was on Mo or a silicide.", "A random 162 steps were searched again on PET-MAD alone, about three times as hard and from another seed. In rev-vdW-DF2 its top was over 0.1 eV lower (about 14% of a typical barrier) in 24, and that much higher in 11. Only 10 of the lower ones were converged saddles that lead to the products, and those were at most 0.5 eV lower.", "As a test of the program alone, VASP made r²SCAN+rVV10 single points on the same structures for 1099 steps of smaller fragments without spin. Its barriers differed from our DFT code's by a mean 0.004 eV (0.6% of their mean size), and by at most 0.03."], "outcome": "The top is a saddle that was converged on DFT's forces, with a negative curvature along its mode. DFT relaxations from its two sides gave the structures before and after it. Those could stop at 0.05 eV/Å, so either may be a shelf and no true minimum.", "top_above_the_reactants_eV": {"rev-vdW-DF2": 0.7, "r²SCAN+rVV10": 0.83, "optB88-vdW": 0.66, "RPBE": 0.51, "range": "0.32 eV, 47% of their mean size (0.17 eV without RPBE)"}, "reaction_energy_eV": {"rev-vdW-DF2": -0.07, "r²SCAN+rVV10": -0.04, "optB88-vdW": -0.11, "RPBE": -0.29, "range": "0.25 eV, 196% of their mean size (0.07 eV without RPBE)", "signs": "agree"}, "rates": {"about": "By transition-state theory, at kT/h over the highest in free energy of the top and the two sides, with no tunnelling, diffusion or count of equivalent paths. Where two fragments meet, a constant is per site, and is to be multiplied by both coverages. The adsorbate's atoms vibrate harmonically on a rigid slab, with imaginary modes and those under 50 cm⁻¹ raised to that, which understates the entropy of what is loosely bound.", "°C": [200, 300, 400], "forward": {"rev-vdW-DF2_zero_point_change_to_the_top_eV": -0.1, "rev-vdW-DF2_prefactor_over_the_top_at_300_°C_per_s": "1.8e+12", "log10_rate_constant_per_s": {"rev-vdW-DF2": [5.9, 7.0, 7.8], "r²SCAN+rVV10": [4.5, 5.9, 6.8], "optB88-vdW": [6.3, 7.4, 8.1], "RPBE": [7.9, 8.7, 9.2], "range": [3.4, 2.8, 2.4], "range_without_RPBE": [1.8, 1.5, 1.3]}}, "backward": {"rev-vdW-DF2_zero_point_change_to_the_top_eV": -0.17, "rev-vdW-DF2_prefactor_over_the_top_at_300_°C_per_s": "2.6e+12", "log10_rate_constant_per_s": {"rev-vdW-DF2": [5.9, 7.1, 7.9], "r²SCAN+rVV10": [4.9, 6.2, 7.2], "optB88-vdW": [6.0, 7.2, 8.0], "RPBE": [5.6, 6.8, 7.7], "range": [1.1, 1.0, 0.8], "range_without_RPBE": [1.1, 1.0, 0.8]}}}, "in_rev-vdW-DF2": {"apart": {"N(CH3)2*": "N to 2 Mo", "NH3*": "N to 1 Mo", "HN(CH3)2*": "N to 1 Mo", "NH2*": "N to 2 Mo"}, "along_the_path": {"before": {"eV_against_the_top_on_the_structures_mesh": -0.37, "parting_N10–H13_Å": 1.03, "forming_N5–H13_Å": 2.43, "bonded": "N to 1 Mo (×2)"}, "top": {"eV_against_the_top_on_the_structures_mesh": 0.0, "parting_N10–H13_Å": 1.28, "forming_N5–H13_Å": 1.35, "bonded": "N to 1 Mo (×2)"}, "after": {"eV_against_the_top_on_the_structures_mesh": -0.35, "parting_N10–H13_Å": 2.17, "forming_N5–H13_Å": 1.04, "bonded": "N to 1 Mo (×2)"}}, "at_the_top": {"bonds_to_the_slab_Å": {"N5–Mo(s)": [2.16], "N10–Mo(s)": [2.17]}, "own_bonds_Å": {"C1–N5": 1.47, "N5–C6": 1.47, "N5–H13": 1.35, "N10–H13": 1.28}, "bader_charge_e": -0.54, "bader_charges_e": {"C1": 0.3, "N5": -1.08, "C6": 0.3, "N10": -1.17}, "work_function_eV": {"clean": 4.27, "with_it": 3.68}, "d_band_centre_of_the_bonded_atoms_when_clean_eV": -0.09, "largest_move_of_a_slab_atom_Å": 0.13, "wavenumbers_cm-1": "1114i 45 66 98 130 148 172 203 229 250 409 418 461 592 680 761 882 1015 1061 1096 1117 1190 1374 1397 1400 1413 1427 1431 1448 1508 1638 2862 2868 2929 2934 2967 2970 3317 3400", "structure_Å": "C1 0.00 0.00 2.95; H2 -0.47 -0.24 3.93; H3 -0.62 0.75 2.44; H4 0.99 0.45 3.16; N5 0.11 -1.21 2.12; C6 0.81 -2.27 2.87; H7 0.28 -2.50 3.81; H8 1.85 -1.97 3.13; H9 0.86 -3.19 2.26; N10 -2.38 -2.08 2.07; H11 -2.93 -1.41 2.63; H12 -2.39 -2.97 2.58; H13 -1.17 -1.65 2.06; Mo(s) 0.84 -0.88 0.12; Mo(s) -3.27 -2.30 0.10"}}, "run_times": ["a search for a fragment's poses with the learned potential PET-MAD (93 atoms): 336 s on 16 vCPUs (Intel Xeon).", "a search for a step's saddles with the learned potential PET-MAD (97 atoms): 1,092 s on 16 vCPUs (Intel Xeon).", "rev-vdW-DF2 search for a saddle and its ends in our DFT code, with the learned potential PET-MAD choosing the steps, 2 runs (97 atoms): 753 to 1,462 s each on 16 vCPUs (AMD EPYC, Intel Xeon).", "rev-vdW-DF2 relaxation of a slab in our DFT code (84 atoms): 71 s on 16 vCPUs (Intel Xeon).", "rev-vdW-DF2 single point on a slab in our DFT code, with a search for lower electronic states, 3 runs (84 to 97 atoms): 73 to 1,595 s each on 16 vCPUs (AMD EPYC, Intel Xeon).", "r²SCAN+rVV10 single point on a slab in our DFT code, with a search for lower electronic states, 2 runs (84 to 97 atoms): 196 to 220 s each on 16 vCPUs (AMD EPYC).", "optB88-vdW single point on a slab in our DFT code, with a search for lower electronic states, 2 runs (84 to 97 atoms): 70 to 102 s each on 16 vCPUs (AMD EPYC).", "RPBE single point on a slab in our DFT code, with a search for lower electronic states, 2 runs (84 to 97 atoms): 71 to 80 s each on 16 vCPUs (AMD EPYC).", "searches for saddles and their ends with a learned potential, and not DFT (97 atoms): 22 s on one shared H100.", "rev-vdW-DF2 force constants of an adsorbate by finite differences in our DFT code, 3 runs (97 atoms): 667 to 1,860 s each on 16 vCPUs (AMD EPYC, Intel Xeon)."]}